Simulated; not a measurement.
{"formula": "YInS3", "space_group": "Ama2", "property": "Pockels effect", "method": {"name": "r²SCAN perturbation theory for χ⁽²⁾, the Raman tensors and the Born charges, and r²SCAN+rVV10 finite displacements for the vibrations at Γ, in a clamped cell at 0 K and at low optical frequency", "program": "The DFT code, with our own scripts for combining those by Veithen, Gonze and Ghosez's formula", "known_error": "In our tests on ten bulk crystals with gaps over 1.5 eV in r²SCAN, a main entry was typically 16% from the measured one and 0.6 to 1.3 times it, but three or four times off against films of AlN and GaN, and other entries were rougher."}, "notes": ["r is in Voigt's notation, with x, y and z along a, b and c. Symmetry gives the entries that aren't listed, and all change sign in the inverted crystal.", "Each largest value is over all polarisations of the light and directions of the field. The field's sense, which isn't given, is the one that makes r positive, and its parts' signs follow that.", "A field E changes the refractive index n by −n³rE/2.", "The remaining notes are on the crystal's structure and ground state.", "The gap in r²SCAN+rVV10 is typically 20 to 30% too narrow, by our tests."], "caution": "The crystal's structure or ground state is in some doubt; see the notes after the results.", "values": {"largest_r_pm_per_V": 4.28, "largest_n3r_pm_per_V": 55.6, "largest_n3r_over_the_permittivity_along_the_field_pm_per_V": 5.06, "of_the_largest_r": {"light_polarised": "along c", "field": "along c", "electrons_part_pm_per_V": 1.68, "ions_part_pm_per_V": 2.61, "clamped_permittivity_along_the_field": 11.0, "vibrations_that_give_most": [{"frequency_cm-1": 199, "part_pm_per_V": 2.99, "kinetic_energy": "69% on S and 30% on Y"}, {"frequency_cm-1": 355, "part_pm_per_V": -0.78, "kinetic_energy": "88% on S"}]}, "r_pm_per_V": {"r33": 4.28, "r23": -3.29, "r51": -1.83, "r13": -1.74, "r42": -1.11}, "electrons_parts_pm_per_V": {"r33": 1.68, "r23": -0.6, "r51": -1.61, "r13": -1.63, "r42": -0.46}, "ions_parts_pm_per_V": {"r33": 2.61, "r23": -2.69, "r51": -0.22, "r13": -0.1, "r42": -0.65}, "refractive_indices_for_light_polarised": {"along a": 2.334, "along b": 2.059, "along c": 2.351}}, "structure": {"cell": {"a": 4.044, "b": 20.574, "c": 6.527}, "sites": [["Y", "4b", 0.25, 0.1706, 0], ["In", "4b", 0.25, 0.3838, 0.0576], ["S", "4b", 0.25, 0.0697, 0.7198], ["S", "4b", 0.25, 0.2763, 0.2554], ["S", "4b", 0.25, 0.3911, 0.6892]], "relaxed_in": "r²SCAN+rVV10", "starting_structure": "a guess, made by putting other elements into a known structure and scaling its cell"}, "ground_state": {"method": "r²SCAN+rVV10", "program": "dft", "energy_above_hull_meV_per_atom": 71, "magnetic_order": "none"}, "notes_on_the_results": {"notes": ["The electrons' response keeps r²SCAN's own gap, which is about 2.5 eV on its k-mesh, though a mesh can miss the band edges. The cell is clamped, as above its acoustic resonances, so the part that a piezoelectric strain adds is left out.", "The product n³r is largest for about the same light and field as r.", "The ratio of n³r to the clamped permittivity along the field is largest for about the same light and field as r.", "The remaining notes are on the crystal's structure and ground state.", "In a separate calculation of its elastic constants at 0 K, a strain lowered the structure's energy, so it came out mechanically unstable. These values are for it undistorted."]}, "run_times": {"this_property": ["r²SCAN DFPT Raman tensors and χ⁽²⁾ with their ground state (10 atoms, 36 k-points, 243-point k-mesh for the density and further k-points of its own for the field's response): 2.8 min on 16 vCPUs (Intel Xeon).", "r²SCAN+rVV10 finite-difference Γ-point phonons with their ground state (10 atoms, 60 k-points): 98 s on 16 vCPUs (Intel Xeon).", "r²SCAN DFPT permittivity and Born charges with their ground state (10 atoms, 60 k-points, further k-points of its own for the field's response): 17 s on 16 vCPUs (Intel Xeon).", "Together these used 75 vCPU-minutes."]}}